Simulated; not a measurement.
{"formula": "MgTi2FeIr2Ga2", "space_group": "P-4m2", "property": "magnetocrystalline anisotropy and orbital moments", "method": {"name": "r²SCAN with spin–orbit coupling, in the projected form, by second variation, summed by tetrahedra", "program": "dft", "known_error": "On 20 ferromagnetic metals in our tests, given their measured structures and orders, it had the measured easy direction for 16 and the anisotropy constant within a factor of two for 10, but another order can reverse its sign. r²SCAN has no unique form for spins that can tilt. On 60 random magnets with small cells, in the DFT code but with smearing, older PAW data and coarser k-meshes, the spin–orbit part in its multicollinear form, which we trust less, differed from the projected form's by a median of 21%, and had the other sign for 6. In the projected form, second variation came within 10% of self-consistent runs for 56 of the 58 of those that had both."}, "notes": ["In the calculated order, spins are opposed in all of the Fe–Fe pairs at 4.31 Å and in none at 6.10 Å. The real crystal's pattern can be another.", "With so heavy an element, second variation can be a third off a self-consistent result.", "The anisotropy is for 0 K, and includes the dipolar energy. We haven't tested the orbital moments against measurements.", "An element's sites are numbered as they come in the structure.", "The remaining notes are on the crystal's structure and ground state.", "r²SCAN puts the magnetic metals Cr, Fe and Co too low in energy beside many of their compounds, so one that has been made can seem unstable, most of all where that element is among its competing phases.", "r²SCAN can give a metal moments that are too large, or that the real one lacks, and can choose the wrong order."], "values": {"anisotropy_constant_MJ_per_m3": 0.5, "anisotropy_energy_meV_per_magnetic_atom": 0.36, "easy_axis": "c", "direction_is_clear_of_the_k_point_error": true, "orbital_moments_μB": {"spins along c": {"Fe": 0.075, "Ir1": 0.013}, "spins along a": {"Fe": 0.069, "Ir1": 0.024}}}, "structure": {"cell": {"a": 4.313, "c": 6.197}, "sites": [["Mg", "1a", 0, 0, 0], ["Ti", "2g", 0, 0.5, 0.2654], ["Fe", "1c", 0.5, 0.5, 0.5], ["Ir", "1b", 0.5, 0.5, 0], ["Ir", "1d", 0, 0, 0.5], ["Ga", "2g", 0, 0.5, 0.7402]], "relaxed_in": "r²SCAN", "starting_structure": "a calculated one from the Open Quantum Materials Database"}, "ground_state": {"method": "r²SCAN", "program": "dft", "energy_above_hull_meV_per_atom": 62, "magnetic_order": "antiferromagnetic"}, "notes_on_the_results": {"notes": ["Spin–orbit coupling is added to the collinear state by second variation. In r²SCAN the spin moments within atomic spheres are Fe ±2.54, Ir1 ±0.12 μB.", "The easy axis is c. Spins at right angles to it, along a, cost 0.358 meV per magnetic atom more, so K = 0.50 MJ/m³, to within about 0.05 from the k-points and how they are summed.", "In meV per magnetic atom, the energy along a less that along c is made of +0.398 from spin–orbit coupling in second variation with smearing, −0.049 from removing the smearing and +0.009 from the dipolar fields between the atoms (without a sample's shape). Half the change in each element's spin–orbit energy is Mg −0.002, Ti +0.034, Fe +0.110, Ir +0.196, Ga −0.007. That splits what two elements cause together equally between them, and would add up to the first part if second order were exact.", "Orbital moments are means over a site's atoms, projected on orthogonalised (Löwdin) atomic orbitals, in second variation, and positive where parallel to the atom's spin.", "The dipolar part is summed over the spin density of the run without spin–orbit coupling. It leaves out each atom's field on itself, taking an atom to be all the points that lie nearest to it.", "In its projected form, r²SCAN sees the spin density only along the direction that is being tested, so a tilt of the spins away from that direction has no exchange field.", "The finest k-mesh has 1,728 points. The directions' energies are summed on it by tetrahedra, which have no smearing but converge more slowly with the k-mesh. The density, the spin and orbital moments and the elements' shares have a Gaussian smearing of 0.1 eV. The PAW data and the cutoff, of 627 eV, are the defaults of the DFT code."]}, "run_times": {"this_property": ["r²SCAN single point (16 atoms, 216 k-points, spin-polarised): 42 s on 8 vCPUs (Intel Xeon).", "NumPy and SciPy, dipolar sum over the spin density: 9 s on 8 vCPUs (Intel Xeon).", "r²SCAN single point with force-theorem magnetic anisotropy, continued from the converged state (16 atoms, 216 k-points, 1,728-point k-mesh for the non-self-consistent bands, spin-polarised): 7.5 min on 8 vCPUs (Intel Xeon).", "Together these used 66 vCPU-minutes."]}}